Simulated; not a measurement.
{"formula": "PdPt8In2", "space_group": "Immm", "property": "optical response and colour of a metal", "method": {"name": "r²SCAN", "program": "dft", "known_error": "In our tests on 21 metals, its reflectance near 633 nm missed the measured one by 4 percentage points in the median, but by 19 to 28 in copper, TiN and AuAl₂, and in an earlier test by 38 in VN."}, "notes": ["The spectrum is that of independent particles, without local fields or spin–orbit coupling. The free electrons' damping isn't calculated, but taken as 0.1 eV. The transitions between bands are smeared by 0.1 eV, and their lifetimes, which would smooth peaks and dips, are left out.", "A reflectance is a flat surface's at normal incidence, and the colour is that of its mirror reflection in daylight. They and ε are means over polarisations. The film is free-standing and has that mean ε, and the sunlight is AM1.5G. The sphere is far smaller than the wavelength, and a value for a range is a mean over photon energy.", "The lowest plasmon is taken as the first energy at which ε₁ rises through zero with an ε₂ under 2, or under 5 if that zero is sharp. The strongest peak of energy loss can lie far higher. Over 8 eV ε₁ often grazes zero, so the plasmon can be many eV wide, and another zero could have counted. Its energy hasn't been tested against measurement."], "structure": {"cell": {"a": 3.95, "b": 8.149, "c": 11.44}, "sites": [["Pd", "2a", 0, 0, 0], ["Pt", "4h", 0, 0.2594, 0.5], ["Pt", "4j", 0.5, 0, 0.1747], ["Pt", "8l", 0, 0.2483, 0.1637], ["In", "4i", 0, 0, 0.3514]], "relaxed_in": "r²SCAN", "starting_structure": "a calculated one from the Alexandria database"}, "values": {"unscreened_plasma_energy_of_free_electrons_eV": 4.18, "least_unscreened_plasma_energy_over_polarisations_eV": 3.41, "polarisation_of_plasmon_and_onset": "along c", "lowest_plasmon_eV": 22.41, "interband_onset_eV": null, "reflectance_percent": {"450 nm": 61, "550 nm": 66, "633 nm": 68, "650 nm": 68}, "permittivity_at_633_nm": {"ε1": -12, "ε2": 22}, "interband_ε2": {"0.5 eV": 134, "0.75 eV": 71, "1 eV": 51, "1.25 eV": 37, "1.5 eV": 29, "2 eV": 22, "3 eV": 12, "5 eV": 5.3}, "plasmonic_quality_−ε1/ε2_at_633_nm": 0.53, "colour_CIELAB": {"L*": 85, "a*": 0, "b*": 4, "C*": 4}, "sunlight_absorbed_by_an_opaque_piece_percent": 29, "daylight_through_a_10_nm_film_percent": 21, "width_of_hyperbolic_range_eV": 0.0, "absorption_of_a_small_sphere_in_water_um2_per_um3": {"400 to 700 nm": 15, "700 to 1350 nm": 3.4}, "mean_interband_ε2_from_800_to_2500_nm": 57}, "ground_state": {"method": "r²SCAN", "program": "dft", "energy_above_hull_meV_per_atom": 59, "magnetic_order": "none"}, "notes_on_the_results": {"notes": ["The free electrons' plasma energy is 4.18 eV (4.2 along a, 3.4 along b and 4.8 along c). The plasmon is given for light polarised along c, where the crystal conducts best. That polarisation's ε₁ first rises through zero at 5.76 eV, but with an ε₂ of 5.4 that is too damped to count as a plasmon. The lowest zero that is sharp, or has little loss, is the plasmon at 22.41 eV.", "For light polarised along c, the ε₂ of the transitions between bands is already over 1 at 0.3 eV, the lowest energy that is looked at, so no onset is given. A clear window, in which it stays under 1 just above the plasmon, is looked for only where the plasmon lies under 5 eV.", "At 633 nm, by axis, ε is −17 + 21i along a, −5.1 + 25i along b and −13 + 21i along c. Depending on the polarisation, it reflects 73% along a, 61% along b and 69% along c, a contrast of 12 points.", "The absorption of a small sphere of it in water has no strong, clear peak between 0.5 and 5 eV, but rises to 82 μm² per μm³ by 5 eV. The sphere's plasmon needs ε₁ near −3.5 and a small ε₂.", "From 6.13 eV to 7.49 eV, ε₁ is negative for one polarisation and positive for another, and that is the widest of several such stretches. But to count as hyperbolic it has to be larger in size than ε₂ in both, and no such range is 0.05 eV wide. Within that stretch it comes nearest at 6.48 eV, where ε is −0.10 + 5.6i along a, 0.82 + 5.7i along b and −0.39 + 5.2i along c."]}, "run_times": {"this_property": ["r²SCAN single point with independent-particle optics (11 atoms, 324 k-points, 162-point k-mesh for the optics, 196 bands, k·p interpolation between the k-points): 2.9 min on 4 vCPUs (Intel Xeon)."]}}